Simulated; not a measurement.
{"formula": "Ba2CaCuGa2F14", "space_group": "C2/c", "property": "phonon spectrum", "method": {"name": "harmonic phonons by finite displacements in r²SCAN", "program": "The DFT code for the forces and phonopy 4.13 for the interpolation, with our own scripts for the force constants and sums", "known_error": "In our tests of r²SCAN on magnetic insulators, mostly with a U, the highest optical frequency at Γ, without any longitudinal shift, was typically 1% from the measured one and at worst 35% (17 crystals), and the entropy, which lacks the spins' part, up to 22% too low (4)."}, "notes": ["The force constants are from frozen waves at 6 distinct wavevectors, on a superlattice that is at least 10 Å across.", "The LO–TO splitting is from Born charges and ε∞ found by perturbation theory with PBEsol+U, on the crystal as relaxed in PBEsol+U, with a U of 7 eV on Cu, so the longitudinal modes and the highest frequency are less sure than the rest.", "The optical frequencies at Γ are without the shift of the longitudinal modes.", "The sums over the modes are given whether or not the crystal survives to each temperature, and leave out anharmonicity, thermal expansion and the spins' part.", "An instability between the calculated wavevectors could be missed, as could a weak one to a uniform strain.", "The Debye temperature is that of a Debye spectrum with the same mean frequency, and can lie far from the usual one, which rests on the sound waves.", "The dispersion's lines are in the reciprocal axes of the conventional cell, and run from Γ up to the wave that doubles the primitive cell. A point with * is interpolated, which is least sure for the lowest branches, and can make a real mode imaginary. At ζ = 0 the longitudinal modes have their shift for that direction. Only the lowest and the highest modes are listed, and … stands for the rest.", "Wavevectors q are in the reciprocal axes of the conventional cell.", "The remaining notes are on the crystal's structure and ground state.", "r²SCAN can choose the wrong magnetic order, or give one to a crystal that really has none."], "caution": "The crystal's structure or ground state is in some doubt; see the notes after the results.", "values": {"has_imaginary_modes": false, "highest_frequency_cm-1": 582, "optical_frequencies_at_gamma_cm-1": [44, 49, 51, 53, 63, 65, 65, 79, 80, 82, 88, 89, 91, 92, 97, 98, 104, 107, 112, 115, 124, 126, 128, 129, 131, 133, 135, 135, 139, 145, 146, 148, 150, 153, 157, 157, 163, 167, 175, 180, 186, 186, 186, 192, 193, 197, 201, 203, 207, 214, 216, 217, 217, 222, 227, 231, 233, 234, 245, 247, 260, 263, 266, 266, 272, 275, 287, 289, 293, 293, 295, 298, 300, 302, 304, 309, 310, 312, 316, 321, 322, 329, 329, 338, 338, 343, 349, 355, 361, 361, 365, 379, 387, 394, 409, 412, 426, 426, 432, 463, 467, 470, 482, 491, 494, 517, 525, 528, 528, 530, 537, 544, 549, 550, 551, 555, 562], "highest_longitudinal_frequency_at_gamma_cm-1": 582, "frequencies_at_zone_boundary_cm-1": {"q = (0, 0, 1/2)": [26, 26, 28, 28, 50, 50, 63, 63, 69, 69, 73, 73, 84, 84, 89, 89, 97, 97, 105, 105, 109, 109, 122, 122, 126, 126, 128, 128, 133, 133, 144, 144, 145, 145, 150, 150, 154, 154, 160, 160, 173, 173, 184, 184, 188, 188, 192, 192, 200, 200, 207, 207, 216, 216, 219, 219, 224, 224, 233, 233, 241, 241, 256, 256, 267, 267, 270, 270, 282, 282, 292, 292, 296, 296, 298, 298, 303, 303, 310, 310, 316, 316, 321, 321, 328, 328, 344, 344, 348, 348, 360, 360, 366, 366, 384, 384, 402, 402, 420, 420, 434, 434, 466, 466, 473, 473, 504, 504, 527, 527, 528, 528, 541, 541, 550, 550, 552, 552, 563, 563], "q = (1, 0, 0)": [49, 52, 52, 53, 56, 65, 67, 70, 71, 74, 77, 78, 82, 85, 86, 88, 98, 104, 108, 109, 109, 119, 120, 121, 123, 124, 127, 127, 135, 136, 139, 140, 143, 144, 148, 149, 149, 154, 158, 159, 171, 171, 172, 178, 185, 185, 191, 193, 198, 203, 206, 213, 214, 216, 219, 219, 219, 221, 228, 242, 246, 248, 254, 258, 260, 262, 262, 269, 277, 283, 290, 294, 297, 298, 303, 304, 304, 309, 311, 311, 312, 316, 326, 327, 329, 334, 340, 342, 345, 347, 359, 362, 370, 375, 382, 385, 399, 400, 408, 410, 425, 434, 466, 467, 474, 480, 491, 491, 513, 521, 525, 531, 547, 548, 551, 551, 553, 560, 573, 573], "q = (1, 0, 1/2)": [52, 52, 56, 56, 65, 65, 68, 68, 71, 71, 76, 76, 79, 79, 90, 90, 98, 98, 109, 109, 116, 116, 120, 120, 122, 122, 128, 128, 132, 132, 140, 140, 144, 144, 147, 147, 150, 150, 159, 159, 171, 171, 177, 177, 185, 185, 193, 193, 199, 199, 214, 214, 216, 216, 220, 220, 221, 221, 232, 232, 245, 245, 255, 255, 260, 260, 269, 269, 280, 280, 295, 295, 300, 300, 300, 300, 306, 306, 310, 310, 315, 315, 326, 326, 329, 329, 343, 343, 347, 347, 360, 360, 372, 372, 384, 384, 403, 403, 404, 404, 431, 431, 466, 466, 472, 472, 499, 499, 512, 512, 529, 529, 548, 548, 550, 550, 557, 557, 572, 572], "q = (1/2, 1/2, 0)": [60, 62, 65, 66, 68, 69, 74, 79, 80, 82, 85, 85, 88, 90, 95, 97, 98, 104, 106, 112, 116, 118, 119, 120, 126, 127, 131, 133, 134, 135, 139, 142, 146, 148, 149, 155, 159, 163, 164, 164, 164, 169, 179, 180, 184, 186, 188, 189, 191, 196, 205, 207, 209, 217, 221, 223, 228, 231, 234, 236, 240, 246, 251, 254, 258, 264, 269, 276, 276, 285, 287, 289, 292, 294, 299, 302, 303, 311, 312, 315, 324, 325, 330, 331, 338, 339, 346, 346, 350, 355, 362, 364, 375, 382, 387, 391, 397, 400, 405, 424, 424, 436, 467, 473, 484, 486, 490, 504, 513, 515, 523, 530, 533, 534, 541, 541, 549, 550, 554, 555], "q = (1/2, 1/2, 1/2)": [60, 63, 65, 68, 68, 70, 75, 77, 77, 81, 83, 88, 88, 91, 94, 96, 101, 106, 110, 112, 113, 115, 119, 122, 124, 127, 129, 131, 135, 139, 139, 140, 144, 148, 151, 152, 161, 161, 164, 166, 167, 169, 176, 180, 183, 187, 188, 191, 193, 194, 204, 205, 212, 216, 220, 224, 230, 230, 235, 236, 236, 246, 252, 255, 261, 262, 270, 270, 277, 280, 288, 291, 292, 294, 299, 303, 306, 312, 316, 317, 320, 325, 331, 331, 336, 338, 346, 346, 350, 357, 358, 365, 375, 377, 388, 392, 397, 405, 408, 415, 429, 435, 467, 473, 483, 484, 492, 499, 515, 521, 525, 526, 533, 534, 538, 541, 549, 550, 553, 556]}, "dispersion_cm-1": {"(ζ, 0, 0)": {"ζ = 0": [0, 0, 0, 44, 49, 51, 53, 63, 65, 65, 79, 80, 83, 88, 89, 91, 92, "…", 549, 549, 551, 555, 562, 580], "ζ = 1/2*": [28, 30, 45, 53, 57, 59, 60, 66, 66, 68, 80, 81, 81, 84, 87, "…", 550, 551, 556, 570, 577], "ζ = 1": [49, 52, 52, 53, 56, 65, 67, 70, 71, 74, 77, 78, 82, 85, 86, "…", 551, 553, 560, 573, 573]}, "(0, ζ, 0)": {"ζ = 0": [0, 0, 0, 45, 49, 51, 53, 63, 65, 65, 79, 80, 85, 88, 89, 91, 92, "…", 550, 551, 555, 559, 564], "ζ = 1/2*": [59, 63, 67, 68, 71, 73, 75, 76, 76, 82, 82, 85, 87, 94, 94, 95, "…", 541, 549, 550, 552, 553], "ζ = 1": [49, 52, 52, 53, 56, 65, 67, 70, 71, 74, 77, 78, 82, 85, 86, "…", 551, 553, 560, 573, 573]}, "(0, 0, ζ)": {"ζ = 0": [0, 0, 0, 44, 49, 53, 53, 63, 65, 73, 79, 80, 83, 88, 89, 92, 94, 97, "…", 550, 551, 555, 560, 562], "ζ = 1/4*": [13, 14, 27, 37, 41, 57, 58, 62, 67, 72, 77, 78, 80, 87, 88, "…", 550, 551, 554, 561, 563], "ζ = 1/2": [26, 26, 28, 28, 50, 50, 63, 63, 69, 69, 73, 73, 84, 84, 89, 89, 97, 97, 105, 105, 109, 109, 122, 122, 126, 126, 128, 128, 133, 133, "…", 528, 528, 541, 541, 550, 550, 552, 552, 563, 563]}}, "density_of_states": {"bin_width_cm-1": 40, "percent_of_modes": [1, 8, 10, 13, 9, 9, 7, 10, 8, 5, 4, 2, 4, 8, 1]}, "mean_frequency_cm-1": 262, "mean_frequency_by_element_cm-1": {"Ba": 94, "Ca": 228, "Cu": 212, "Ga": 261, "F": 292}, "debye_temperature_of_the_mean_frequency_K": 503, "widest_gap_cm-1": 26, "branch_groups": [{"branches": 102, "range_cm-1": [0, 437], "kinetic_energy_percent": {"F": 68, "Ba": 12}}, {"branches": 18, "range_cm-1": [463, 582], "kinetic_energy_percent": {"F": 83, "Ga": 13}}], "zero_point_energy_meV_per_atom": 48.8, "vibrational_free_energy_meV_per_atom": {"50 K": 48, "100 K": 46, "200 K": 33, "298 K": 10, "600 K": -97, "1000 K": -298}, "vibrational_entropy_J_per_K_mol_atoms": {"50 K": 2.3, "100 K": 7.5, "200 K": 17.7, "298 K": 25.7, "600 K": 41.6, "1000 K": 54.1}, "isochoric_heat_capacity_J_per_K_mol_atoms": {"50 K": 4.6, "100 K": 10.9, "200 K": 18.3, "298 K": 21.3, "600 K": 23.9, "1000 K": 24.6}, "isochoric_specific_heat_at_298_K_J_per_g_K": 0.544, "mean_on_site_force_constant_N_per_m": {"Ba": 89, "Ca": 141, "Cu": 241, "Ga": 383, "F": 118}, "rms_displacement_along_one_axis_at_298_K_Å": {"Ba": 0.098, "Ca": 0.089, "Cu": 0.09, "Ga": 0.082, "F": 0.116}, "rms_displacement_along_one_axis_at_0_K_Å": {"Ba": 0.039, "Ca": 0.048, "Cu": 0.043, "Ga": 0.039, "F": 0.065}, "rms_displacement_by_axis_at_298_K_Å": {"Ba": {"a": 0.094, "b": 0.099, "c": 0.102}, "Ca": {"a": 0.098, "b": 0.086, "c": 0.083}, "Cu": {"a": 0.097, "b": 0.089, "c": 0.082}, "Ga": {"a": 0.084, "b": 0.08, "c": 0.083}, "F": {"a": 0.116, "b": 0.113, "c": 0.119}}}, "structure": {"cell": {"a": 13.759, "b": 5.327, "c": 14.685, "beta": 91.78}, "sites": [["Ba", "8f", 0.1908, 0.4356, 0.1206], ["Ca", "4e", 0, 0.9189, 0.25], ["Cu", "4a", 0, 0, 0], ["Ga", "8f", 0.1203, 0.4767, 0.3758], ["F", "8f", 0.0073, 0.4335, 0.6548], ["F", "8f", 0.0552, 0.059, 0.1158], ["F", "8f", 0.0846, 0.2933, 0.481], ["F", "8f", 0.1221, 0.2043, 0.2945], ["F", "8f", 0.1336, 0.2338, 0.9529], ["F", "8f", 0.1583, 0.3042, 0.7778], ["F", "8f", 0.2492, 0.0822, 0.5933]], "relaxed_in": "r²SCAN", "starting_structure": "a calculated one from the Materials Project"}, "ground_state": {"method": "r²SCAN", "program": "dft", "energy_above_hull_meV_per_atom": 0, "magnetic_order": "ferromagnetic", "kind_of_order_is_decided_in_this_method": false}, "notes_on_the_results": {"notes": ["The zone's boundary is listed only where a wave doubles the cell. The softest mode there has 35% of its kinetic energy on Ba, 35% on F and 17% on Ga, and moves the atoms mostly along a.", "The forces are those of its calculated ferromagnetic order at 0 K.", "The remaining notes are on the crystal's structure and ground state.", "The magnetic order is undecided, since the lowest states are too close to rank with confidence.", "Without a U, the gap in r²SCAN of a compound with moments on an open d shell can be several times too narrow."]}, "run_times": {"this_property": ["r²SCAN single point, 280 runs (spin-polarised): from 36 s (40 atoms, 64 k-points) to 8.9 min (80 atoms, 32 k-points) on 16 vCPUs, summing to 8.1 h.", "PBEsol+U single point, 3 runs (40 atoms, spin-polarised): from 12 s (24 k-points) to 56 s (80 k-points) on 16 vCPUs, summing to 82 s.", "PBEsol+U search for the lowest filling of the orbitals (40 atoms, 9 k-points, spin-polarised, light settings): 3.0 min on 4 vCPUs (AMD EPYC).", "PBEsol+U relaxation (40 atoms, 24 k-points, spin-polarised, 5 steps): 23 s on 16 vCPUs (AMD EPYC).", "PBEsol+U single point with band energies, 2 runs (40 atoms, 80 k-points, spin-polarised): 32 s (bands at 21 k-points) and 2.1 min (bands at 53 k-points) on 16 vCPUs.", "PBEsol+U DFPT permittivity and Born charges with their ground state (40 atoms, 24 k-points, further k-points of its own for the field's response, spin-polarised): 79 s on 16 vCPUs (AMD EPYC).", "phonopy, phonon spectrum and thermal properties from given force constants (40 atoms): 20 s on 4 vCPUs (AMD EPYC).", "phonopy, phonon density of states from given force constants (40 atoms): 8 s on 4 vCPUs (AMD EPYC).", "phonopy, phonon dispersion from given force constants (40 atoms): 2 s on 4 vCPUs (AMD EPYC).", "Together these used 131 vCPU-hours."]}}